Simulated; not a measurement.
{"formula": "Er2CdS4", "space_group": "Fd-3m", "property": "the band gap in the modified Becke–Johnson potential, a semilocal stand-in for a hybrid", "method": {"name": "the mBJ potential, starting from the crystal as relaxed in r²SCAN", "program": "VASP 6.6.1", "run_in": "mBJ", "in_general": "Tran and Blaha's potential (2009) is made for gaps. It is self-consistent on the ground state's structure and magnetic order, without spin–orbit coupling. In our tests against measured gaps, it erred by 0.2 eV without bias for 29 common s–p semiconductors, where r²SCAN was 0.55 too low. mBJ averaged 0.7 too low for wide-gap insulators, 0.4 for empty d shells and 1.3 for copper(I). Open d shells can be far off. VASP gives the potential and its levels, and our own scripts find the band edges.", "caveats": ["The authors of mBJ fitted its two parameters to the measured band gaps of 23 solids, and this crystal may have been among them.", "Our PAW files hold the 4f electrons of Er in the core, as those of a trivalent ion, so its 4f moments and levels are left out unless a method treats that shell by name."]}, "values": {"band_gap_in_mBJ_in_eV": 2.39, "excess_of_the_least_direct_gap_over_the_band_gap_in_mBJ_in_eV": 0}, "structure": {"origin_choice": 2, "cell": {"a": 11.155}, "sites": [["Er", "16c", 0, 0, 0], ["Cd", "8b", 0.375, 0.375, 0.375], ["S", "32e", 0.2425, 0.2425, 0.2425]], "relaxed_in": "r²SCAN", "starting_structure": "a measured one from the Crystallography Open Database"}, "notes_on_the_results": {"notes": ["Band gap in mBJ, by VASP, on the structure that r²SCAN gave: 2.39 eV, direct, at Γ.", "The potential's strength c, which follows from the cell's mean of |∇ρ|/ρ, is 1.28. Becke and Johnson's own potential has c = 1.", "Band gap in r²SCAN itself, by our DFT code in the ground state: 1.58 eV, direct, at Γ."]}, "run_times": {"this_calculation": ["VASP, mBJ ground state and band-edge search (14 atoms, 3×3×3 k-mesh): 3.7 min on 16 vCPUs (Intel Xeon)."]}}